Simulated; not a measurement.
{"formula": "La3YAl8", "space_group": "P3m1", "property": "surface energy and work function", "of": {"face": "(1 0 -1 1)", "terminations": ["half a plane of La, with LaAl at 0.78 Å beneath it as cut", "half a plane of La, with 2 Al at 0.68 Å, Al at 1.01 Å, 2 Al at 1.34 Å, La at 2.05 Å and YAl at 2.79 Å beneath it as cut"]}, "method": {"name": "r²SCAN on a slab", "program": "dft", "known_error": "In our r²SCAN tests, work functions were 0.2 eV too low on average and up to 0.7 (37 faces of 16 crystals), and five elements' mean surface energies within 21% of measurement; compounds' are untested."}, "notes": ["The surface stress is rough: in our test on one face of a metal, it went from 0.8 to 1.9 N/m with the mesh and the thickness.", "The cut leaves half of one plane on each side, and a face that ends in a whole plane can have very different values.", "The cut breaks 26.5 La–Al (3.29 to 3.46 Å), 11.6 Al–Al (2.79 to 2.95 Å), 5.0 Y–Al (3.29 to 3.35 Å), 2.5 La–La (3.52 Å) and 2.5 La–Y (3.45 to 3.54 Å) bonds per nm², for the two new faces together.", "The slab's two sides differ, so its energy and stress are their means, and any pair of numbers is in the order of the terminations.", "The slab is bare and stoichiometric. A learned potential (PET-OMat) chose its cut and starting positions, from which r²SCAN relaxed it, with its middle held. A reconstruction may have been missed, and no other thickness was tried."], "values": {"mean_surface_energy_J_per_m2": 1.22, "work_function_eV": [2.91, 3.6], "mean_tensile_surface_stress_averaged_over_directions_N_per_m": 1.4, "outer_atoms_move_out_from_slab_middle_A": [{"La": -0.04}, {"La": -0.01}]}, "structure": {"cell": {"a": 5.692, "c": 9.388}, "sites": [["La", "1a", 0, 0, 0], ["La", "1a", 0, 0, 0.3583], ["La", "1b", "1/3", "2/3", 0.4937], ["Y", "1b", "1/3", "2/3", 0.8612], ["Al", "1c", "2/3", "1/3", 0.4328], ["Al", "1c", "2/3", "1/3", 0.9282], ["Al", "3d", 0.4962, 0.5038, 0.1748], ["Al", "3d", 0.8368, 0.1632, 0.6844]], "relaxed_in": "r²SCAN", "starting_structure": "a calculated one from the Alexandria database", "slab": {"atoms": 72, "thickness_A": 13.1, "surface_cell": {"a": 10.98, "b": 11.38, "gamma": 105.0}}}, "ground_state": {"method": "r²SCAN", "program": "dft", "energy_above_hull_meV_per_atom": 31, "magnetic_order": "none"}, "notes_on_the_results": {"notes": ["Another cut of this face gives 1.21 J/m², as the mean of its two sides."]}, "run_times": {"this_property": ["The learned potential PET-OMat, first guess at the structure, which DFT may not use (12 atoms): 8 s on 4 vCPUs (Intel Xeon).", "The learned potential PET-OMat, screening and relaxations of candidate slabs, 3 runs (at most 112 atoms): from 69 s (1 face) to 4.3 min (12 faces) on 16 vCPUs (AMD EPYC), summing to 7.2 min.", "r²SCAN relaxation in a fixed cell, 5 runs (cell with vacuum): from 18 s (24 atoms, 49 k-points, 6 steps) to 5.0 min (72 atoms, 16 k-points, 5 steps) on 16 vCPUs, summing to 10 min.", "r²SCAN single point, 10 runs: from 12 s (24 atoms, 100 k-points, cell with vacuum) to 88 s (72 atoms, 25 k-points, cell with vacuum) on 16 vCPUs, summing to 7.2 min.", "Together these used 6.6 vCPU-hours.", "These runs were for 5 cuts of its faces together."]}}